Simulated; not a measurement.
{"formula": "Y6C3Te2", "space_group": "C2/m", "property": "electric field gradients and quadrupole couplings", "method": {"name": "r²SCAN", "program": "dft", "known_error": "In our tests on 74 crystals, none a known magnet or with a U, 83 quadrupole couplings lay typically 10% from the measured ones, but small ones can be far off, and in four salts with nearly degenerate d orbitals Fe's Mössbauer splittings were mostly 1.6 to 3 times too large."}, "notes": ["The gradients are for atoms at rest. Vzz is the tensor's principal value of largest size. A site's number counts its element's sites in the structure's order.", "Spin–orbit coupling is left out, which can move the gradients at and beside Te. In our tests it moved some heavy elements' by next to nothing, and Bi's in Bi₂Se₃ by over half.", "The gradients are those of the magnetic state, whose order, uneven filling of the orbitals or slight distortion can give a site a gradient or an asymmetry that the structure's symmetry forbids. Where it makes a site's atoms differ, the largest is given.", "The remaining notes are on the crystal's structure and ground state.", "r²SCAN can give a metal moments that are too large, or that the real one lacks, and can choose the wrong order."], "caution": "Some of these results are doubtful; see the notes after them.", "structure": {"cell": {"a": 6.49, "b": 11.252, "c": 7.405, "beta": 107.13}, "sites": [["Y", "4i", 0.2708, 0, 0.8187], ["Y", "8j", 0.228, 0.1674, 0.1851], ["C", "2a", 0, 0, 0], ["C", "4g", 0, 0.3297, 0], ["Te", "4h", 0, 0.1658, 0.5]], "relaxed_in": "r²SCAN", "starting_structure": "a calculated one from the Alexandria database"}, "values": {"sites": {"Y1": {"Vzz_1e21_V_per_m2": 5.08, "asymmetry": 0.27}, "Y2": {"Vzz_1e21_V_per_m2": 5.1, "asymmetry": 0.25}, "C1": {"Vzz_1e21_V_per_m2": 0.53, "asymmetry": 0.2, "Vzz_axis": "at 84° to its shortest bond (to Y)"}, "C2": {"Vzz_1e21_V_per_m2": 0.42, "asymmetry": 0.37, "Vzz_axis": "at 64° to its shortest bond (to Y)"}, "Te": {"Vzz_1e21_V_per_m2": 4.09, "asymmetry": 0.06}}}, "ground_state": {"method": "r²SCAN", "program": "dft", "energy_above_hull_meV_per_atom": 0, "magnetic_order": "ferromagnetic"}, "notes_on_the_results": {"notes": ["By Löwdin's projections, C1's p orbital along the axis of Vzz holds 1.17 electrons, and the two across it 1.18 each on average; C2's p orbital along the axis of Vzz holds 1.18 electrons, and the two across it 1.17 each on average. These counts move charge from anions to cations, so they compare only between sites with like neighbours, and to about 0.03 electron. In our tests an imbalance of under 0.2 electron followed the gradient poorly.", "At Y1, Y2 and Te, a coarser mesh of k-points may change the gradient by up to a quarter, or by 0.04 × 10²¹ V/m² where it is small."]}, "run_times": {"this_property": ["r²SCAN single point with electric field gradients, 2 runs (11 atoms, spin-polarised): 56 s (384 k-points) and 93 s (800 k-points) on 16 vCPUs (AMD EPYC).", "r²SCAN single point (11 atoms, 384 k-points, spin-polarised): 72 s on 16 vCPUs (AMD EPYC).", "Together these used 59 vCPU-minutes."]}}